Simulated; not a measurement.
{"material": "amorphous La₀.₉Hf₀.₁O₁.₁₃N₀.₂₈ on 4H-SiC", "family": "amorphous insulators on GaN and silicon carbide", "design": {"channel": "4H-SiC", "host": "La", "guest": "Hf", "share": 0.1, "nitrogen": 0.2}, "what": "one periodic stack of amorphous La₀.₉Hf₀.₁O₁.₁₃N₀.₂₈ and 4H-SiC(0001), with two interfaces", "formula": "Hf4La33C120H24N13O50Si120", "method": "Quenched from the melt with the learned potential PET-MAD, and partly relaxed in r²SCAN with the channel's inner planes held. The barriers use this stack's line-up, HSE06 edges for the channel, and dielectric-dependent PBE0 edges for the vibrating glass. The channel is two mirrored halves, whose backs are capped with hydrogen and face each other across a gap.", "check_against_measurements": {"summary": "Barriers for holes were compared with 18 photoemission values from three groups, mostly of simple oxides on GaN. A change of insulator within one group's values was 0.63 eV off, against 1.03 eV for predicting no change, but among the metal oxides alone it was hardly better than predicting no change. Barriers for electrons failed the same check (1.6 eV off, no better than no change), and oxynitrides, the interface's own dipole and the other properties are unchecked.", "properties": {"barrier for holes": {"bar": "missed, with an error in a change of 0.63 eV, where 0.5 was allowed and predicting no change gives 1.03", "least_change_taken_as_resolved": "0.65 eV"}}, "failed": {"barrier for electrons": "an error in a change of 1.63 eV, against a bar of 0.50 and 1.60 for predicting no change"}}, "known_limit": "Against 12 measured cases on GaN and SiC, ten of this method's conduction edges were within about 0.8 eV, as often high as low. MgO's was about 3 eV too low, and that of an oxide of Al and Ti 1.5 eV too high. So a change in the barrier for electrons between insulators was no better than predicting none.", "caveats": ["By our own rule, a cell is partly crystallised if its cations' strongest Bragg peak is over half a perfect crystal's. Glassy ones have 0.15 to 0.4 of it, and some lie between.", "The hybrid's gaps of these glasses can miss those of real films by about 2 eV either way. Silica's is 9.9 eV against a measured 8.9 (Afanas'ev and Stesmans, 2000), and MgO's barriers on GaN are 2.3 eV for holes and 0.1 for electrons, against a measured 1.2 and 2.8 (Supardan and colleagues, 2019)."], "quench_ps": 13.8, "partly_crystallised": false, "strongest_bragg_peak_of_the_cations": 0.454, "barriers_ev": {"electrons": -0.643, "holes": 1.096}, "r2scan_gap_at_one_k_point_ev": 1.202, "largest_force_left_ev_angstrom": 0.068, "structure_from_learned_potential": {"lattice_angstrom": [[9.228, 5.328, 0.0], [-9.228, 5.328, 0.0], [0.0, 0.0, 47.934]], "sites_fractional": [["Si", 0.0043, 0.5003, 0.5718], ["Si", 0.1651, 0.8331, 0.5702], ["Si", 0.9972, 0.9948, 0.5709], ["Si", 0.1682, 0.3369, 0.571], ["Si", 0.3348, 0.672, 0.5714], ["Si", 0.3247, 0.1637, 0.5715], ["Si", 0.4981, 0.4964, 0.5729], ["Si", 0.6657, 0.8329, 0.5724], ["Si", 0.4995, 0.0023, 0.5719], ["Si", 0.6685, 0.3327, 0.5723], ["Si", 0.8321, 0.6627, 0.5751], ["Si", 0.839, 0.1675, 0.5724], ["C", 0.1676, 0.6674, 0.558], ["C", 0.333, 0.0011, 0.5583], ["C", 0.1622, 0.1665, 0.558], ["C", 0.3355, 0.5035, 0.559], ["C", 0.5012, 0.8365, 0.5587], ["C", 0.4985, 0.3303, 0.5594], ["C", 0.666, 0.6647, 0.5601], ["C", 0.8322, 0.9985, 0.5587], ["C", 0.6693, 0.1664, 0.5596], ["C", 0.8347, 0.4993, 0.5596], ["C", 0.9967, 0.8288, 0.5585], ["C", 0.0011, 0.3336, 0.5582], ["Si", 0.1666, 0.6665, 0.5189], ["Si", 0.3335, 0.0004, 0.5191], ["Si", 0.1657, 0.1666, 0.519], ["Si", 0.3341, 0.5009, 0.5194], ["Si", 0.5003, 0.8339, 0.5193], ["Si", 0.4999, 0.333, 0.5196], ["Si", 0.6668, 0.6662, 0.5201], ["Si", 0.8329, 0.9997, 0.5193], ["Si", 0.6673, 0.1666, 0.5196], ["Si", 0.8335, 0.5003, 0.5198], ["Si", 0.9986, 0.8318, 0.5193], ["Si", 0.9998, 0.3331, 0.5191], ["C", 0.1667, 0.5, 0.5062], ["C", 0.3333, 0.8333, 0.5062], ["C", 0.1667, 1.0, 0.5062], ["C", 0.3333, 0.3333, 0.5062], ["C", 0.5, 0.6667, 0.5062], ["C", 0.5, 0.1667, 0.5062], ["C", 0.6667, 0.5, 0.5062], ["C", 0.8333, 0.8333, 0.5062], ["C", 0.6667, 1.0, 0.5062], ["C", 0.8333, 0.3333, 0.5062], ["C", 0.0, 0.6667, 0.5062], ["C", 0.0, 0.1667, 0.5062], ["Si", 0.1667, 0.5, 0.4667], ["Si", 0.3333, 0.8333, 0.4667], ["Si", 0.1667, 1.0, 0.4667], ["Si", 0.3333, 0.3333, 0.4667], ["Si", 0.5, 0.6667, 0.4667], ["Si", 0.5, 0.1667, 0.4667], ["Si", 0.6667, 0.5, 0.4667], ["Si", 0.8333, 0.8333, 0.4667], ["Si", 0.6667, 1.0, 0.4667], ["Si", 0.8333, 0.3333, 0.4667], ["Si", 0.0, 0.6667, 0.4667], ["Si", 0.0, 0.1667, 0.4667], ["C", 0.1667, 0.6667, 0.4535], ["C", 0.3333, 0.0, 0.4535], ["C", 0.1667, 0.1667, 0.4535], ["C", 0.3333, 0.5, 0.4535], ["C", 0.5, 0.8333, 0.4535], ["C", 0.5, 0.3333, 0.4535], ["C", 0.6667, 0.6667, 0.4535], ["C", 0.8333, 0.0, 0.4535], ["C", 0.6667, 0.1667, 0.4535], ["C", 0.8333, 0.5, 0.4535], ["C", 0.0, 0.8333, 0.4535], ["C", 0.0, 0.3333, 0.4535], ["Si", 0.1667, 0.6667, 0.4141], ["Si", 0.3333, 0.0, 0.4141], ["Si", 0.1667, 0.1667, 0.4141], ["Si", 0.3333, 0.5, 0.4141], ["Si", 0.5, 0.8333, 0.4141], ["Si", 0.5, 0.3333, 0.4141], ["Si", 0.6667, 0.6667, 0.4141], ["Si", 0.8333, 0.0, 0.4141], ["Si", 0.6667, 0.1667, 0.4141], ["Si", 0.8333, 0.5, 0.4141], ["Si", 0.0, 0.8333, 0.4141], ["Si", 0.0, 0.3333, 0.4141], ["C", 1.0, 0.5, 0.4011], ["C", 0.1667, 0.8333, 0.4011], ["C", 0.0, 0.0, 0.4011], ["C", 0.1667, 0.3333, 0.4011], ["C", 0.3333, 0.6667, 0.4011], ["C", 0.3333, 0.1667, 0.4011], ["C", 0.5, 0.5, 0.4011], ["C", 0.6667, 0.8333, 0.4011], ["C", 0.5, 1.0, 0.4011], ["C", 0.6667, 0.3333, 0.4011], ["C", 0.8333, 0.6667, 0.4011], ["C", 0.8333, 0.1667, 0.4011], ["Si", 1.0, 0.5, 0.3616], ["Si", 0.1667, 0.8333, 0.3616], ["Si", 0.0, 0.0, 0.3616], ["Si", 0.1667, 0.3333, 0.3616], ["Si", 0.3333, 0.6667, 0.3616], ["Si", 0.3333, 0.1667, 0.3616], ["Si", 0.5, 0.5, 0.3616], ["Si", 0.6667, 0.8333, 0.3616], ["Si", 0.5, 1.0, 0.3616], ["Si", 0.6667, 0.3333, 0.3616], ["Si", 0.8333, 0.6667, 0.3616], ["Si", 0.8333, 0.1667, 0.3616], ["C", 0.1667, 0.6667, 0.3484], ["C", 0.3333, 0.0, 0.3484], ["C", 0.1667, 0.1667, 0.3484], ["C", 0.3333, 0.5, 0.3484], ["C", 0.5, 0.8333, 0.3484], ["C", 0.5, 0.3333, 0.3484], ["C", 0.6667, 0.6667, 0.3484], ["C", 0.8333, 0.0, 0.3484], ["C", 0.6667, 0.1667, 0.3484], ["C", 0.8333, 0.5, 0.3484], ["C", 0.0, 0.8333, 0.3484], ["C", 0.0, 0.3333, 0.3484], ["H", 0.1667, 0.6667, 0.3261], ["H", 0.3333, 0.0, 0.3261], ["H", 0.1667, 0.1667, 0.3261], ["H", 0.3333, 0.5, 0.3261], ["H", 0.5, 0.8333, 0.3261], ["H", 0.5, 0.3333, 0.3261], ["H", 0.6667, 0.6667, 0.3261], ["H", 0.8333, 0.0, 0.3261], ["H", 0.6667, 0.1667, 0.3261], ["H", 0.8333, 0.5, 0.3261], ["H", 0.0, 0.8333, 0.3261], ["H", 0.0, 0.3333, 0.3261], ["Si", 0.0031, 0.5103, 0.9977], ["Si", 0.1721, 0.8367, 0.9995], ["Si", 0.9994, 0.994, 0.9971], ["Si", 0.168, 0.3348, 0.9987], ["Si", 0.3318, 0.6721, 0.0004], ["Si", 0.3445, 0.1685, 0.999], ["Si", 0.501, 0.4988, 0.9994], ["Si", 0.6628, 0.8297, 0.9994], ["Si", 0.5028, 0.0012, 0.0062], ["Si", 0.675, 0.3344, 0.0], ["Si", 0.8274, 0.6628, 0.9993], ["Si", 0.8345, 0.1625, 0.9983], ["C", 0.1681, 0.6696, 0.0138], ["C", 0.3362, 0.0028, 0.0146], ["C", 0.1698, 0.1663, 0.0109], ["C", 0.3335, 0.5017, 0.012], ["C", 0.5007, 0.8327, 0.0144], ["C", 0.506, 0.3352, 0.0129], ["C", 0.6635, 0.6656, 0.0133], ["C", 0.8337, 0.9969, 0.0119], ["C", 0.6723, 0.1673, 0.0137], ["C", 0.835, 0.5015, 0.0134], ["C", 0.9994, 0.8309, 0.0122], ["C", 0.0004, 0.3346, 0.0111], ["Si", 0.1662, 0.6668, 0.0525], ["Si", 0.3333, 0.0005, 0.0534], ["Si", 0.1669, 0.1663, 0.0514], ["Si", 0.3329, 0.4999, 0.052], ["Si", 0.5, 0.8329, 0.0534], ["Si", 0.5012, 0.334, 0.0522], ["Si", 0.6663, 0.6664, 0.0524], ["Si", 0.834, 0.9994, 0.0517], ["Si", 0.6682, 0.1672, 0.0531], ["Si", 0.834, 0.5008, 0.0522], ["Si", 0.9996, 0.8328, 0.0517], ["Si", 0.0002, 0.3337, 0.0514], ["C", 0.1667, 0.5, 0.0655], ["C", 0.3333, 0.8333, 0.0655], ["C", 0.1667, 1.0, 0.0655], ["C", 0.3333, 0.3333, 0.0655], ["C", 0.5, 0.6667, 0.0655], ["C", 0.5, 0.1667, 0.0655], ["C", 0.6667, 0.5, 0.0655], ["C", 0.8333, 0.8333, 0.0655], ["C", 0.6667, 1.0, 0.0655], ["C", 0.8333, 0.3333, 0.0655], ["C", 0.0, 0.6667, 0.0655], ["C", 0.0, 0.1667, 0.0655], ["Si", 0.1667, 0.5, 0.1051], ["Si", 0.3333, 0.8333, 0.1051], ["Si", 0.1667, 1.0, 0.1051], ["Si", 0.3333, 0.3333, 0.1051], ["Si", 0.5, 0.6667, 0.1051], ["Si", 0.5, 0.1667, 0.1051], ["Si", 0.6667, 0.5, 0.1051], ["Si", 0.8333, 0.8333, 0.1051], ["Si", 0.6667, 1.0, 0.1051], ["Si", 0.8333, 0.3333, 0.1051], ["Si", 0.0, 0.6667, 0.1051], ["Si", 0.0, 0.1667, 0.1051], ["C", 0.1667, 0.6667, 0.1182], ["C", 0.3333, 0.0, 0.1182], ["C", 0.1667, 0.1667, 0.1182], ["C", 0.3333, 0.5, 0.1182], ["C", 0.5, 0.8333, 0.1182], ["C", 0.5, 0.3333, 0.1182], ["C", 0.6667, 0.6667, 0.1182], ["C", 0.8333, 0.0, 0.1182], ["C", 0.6667, 0.1667, 0.1182], ["C", 0.8333, 0.5, 0.1182], ["C", 0.0, 0.8333, 0.1182], ["C", 0.0, 0.3333, 0.1182], ["Si", 0.1667, 0.6667, 0.1576], ["Si", 0.3333, 0.0, 0.1576], ["Si", 0.1667, 0.1667, 0.1576], ["Si", 0.3333, 0.5, 0.1576], ["Si", 0.5, 0.8333, 0.1576], ["Si", 0.5, 0.3333, 0.1576], ["Si", 0.6667, 0.6667, 0.1576], ["Si", 0.8333, 0.0, 0.1576], ["Si", 0.6667, 0.1667, 0.1576], ["Si", 0.8333, 0.5, 0.1576], ["Si", 0.0, 0.8333, 0.1576], ["Si", 0.0, 0.3333, 0.1576], ["C", 1.0, 0.5, 0.1706], ["C", 0.1667, 0.8333, 0.1706], ["C", 0.0, 0.0, 0.1706], ["C", 0.1667, 0.3333, 0.1706], ["C", 0.3333, 0.6667, 0.1706], ["C", 0.3333, 0.1667, 0.1706], ["C", 0.5, 0.5, 0.1706], ["C", 0.6667, 0.8333, 0.1706], ["C", 0.5, 1.0, 0.1706], ["C", 0.6667, 0.3333, 0.1706], ["C", 0.8333, 0.6667, 0.1706], ["C", 0.8333, 0.1667, 0.1706], ["Si", 1.0, 0.5, 0.2101], ["Si", 0.1667, 0.8333, 0.2101], ["Si", 0.0, 0.0, 0.2101], ["Si", 0.1667, 0.3333, 0.2101], ["Si", 0.3333, 0.6667, 0.2101], ["Si", 0.3333, 0.1667, 0.2101], ["Si", 0.5, 0.5, 0.2101], ["Si", 0.6667, 0.8333, 0.2101], ["Si", 0.5, 1.0, 0.2101], ["Si", 0.6667, 0.3333, 0.2101], ["Si", 0.8333, 0.6667, 0.2101], ["Si", 0.8333, 0.1667, 0.2101], ["C", 0.1667, 0.6667, 0.2233], ["C", 0.3333, 0.0, 0.2233], ["C", 0.1667, 0.1667, 0.2233], ["C", 0.3333, 0.5, 0.2233], ["C", 0.5, 0.8333, 0.2233], ["C", 0.5, 0.3333, 0.2233], ["C", 0.6667, 0.6667, 0.2233], ["C", 0.8333, 0.0, 0.2233], ["C", 0.6667, 0.1667, 0.2233], ["C", 0.8333, 0.5, 0.2233], ["C", 0.0, 0.8333, 0.2233], ["C", 0.0, 0.3333, 0.2233], ["H", 0.1667, 0.6667, 0.2456], ["H", 0.3333, 0.0, 0.2456], ["H", 0.1667, 0.1667, 0.2456], ["H", 0.3333, 0.5, 0.2456], ["H", 0.5, 0.8333, 0.2456], ["H", 0.5, 0.3333, 0.2456], ["H", 0.6667, 0.6667, 0.2456], ["H", 0.8333, 0.0, 0.2456], ["H", 0.6667, 0.1667, 0.2456], ["H", 0.8333, 0.5, 0.2456], ["H", 0.0, 0.8333, 0.2456], ["H", 0.0, 0.3333, 0.2456], ["La", 0.3536, 0.2318, 0.8087], ["O", 0.6668, 0.2268, 0.6684], ["O", 0.6714, 0.3277, 0.6068], ["O", 0.1709, 0.838, 0.6042], ["La", 0.409, 0.5966, 0.9341], ["N", 0.6655, 0.9971, 0.7195], ["O", 0.4892, 0.482, 0.6071], ["La", 0.8393, 0.8514, 0.7051], ["O", 0.6874, 0.3218, 0.9666], ["O", 0.0213, 0.4988, 0.6056], ["O", 0.2048, 0.1488, 0.8488], ["O", 0.5342, 0.8255, 0.9096], ["La", 0.468, 0.0195, 0.696], ["O", 0.3351, 0.6898, 0.6058], ["Hf", 0.5257, 0.8121, 0.8674], ["N", 0.0542, 0.8124, 0.8542], ["La", 0.7485, 0.6104, 0.8786], ["O", 0.4639, 0.839, 0.6586], ["O", 0.5254, 0.149, 0.9036], ["N", 0.4456, 0.063, 0.7891], ["La", 0.4096, 0.9408, 0.9424], ["O", 0.8496, 0.1333, 0.8933], ["O", 0.5033, 0.7803, 0.79], ["La", 0.2426, 0.9595, 0.7574], ["O", 0.2356, 0.8323, 0.9062], ["N", 0.3351, 0.6521, 0.8549], ["La", 0.5577, 0.3472, 0.9341], ["N", 0.371, 0.4492, 0.8198], ["O", 0.6598, 0.8355, 0.6066], ["La", 0.2947, 0.0184, 0.8764], ["O", 0.6383, 0.8207, 0.9658], ["La", 0.4842, 0.7567, 0.7393], ["O", 0.8299, 0.4029, 0.7271], ["La", 0.9188, 0.0536, 0.7732], ["O", 0.2988, 0.1563, 0.6052], ["N", 0.8705, 0.9658, 0.6619], ["La", 0.6917, 0.015, 0.6395], ["O", 0.0099, 0.3356, 0.6607], ["Hf", 0.1879, 0.1601, 0.9469], ["O", 0.1854, 0.4657, 0.9048], ["La", 0.0627, 0.6337, 0.7284], ["O", 0.8756, 0.8352, 0.8997], ["La", 0.6404, 0.6524, 0.6383], ["La", 0.2663, 0.3173, 0.7359], ["La", 0.6065, 0.6166, 0.8067], ["O", 0.0427, 0.5238, 0.8305], ["O", 0.3112, 0.8264, 0.7253], ["La", 0.2502, 0.576, 0.8061], ["O", 0.4952, 0.4903, 0.9652], ["O", 0.6751, 0.7684, 0.8518], ["Hf", 0.3231, 0.8552, 0.6324], ["O", 0.2371, 0.1718, 0.907], ["O", 0.1431, 0.6814, 0.6522], ["La", 0.2972, 0.3932, 0.8709], ["O", 0.8271, 0.1507, 0.9642], ["O", 0.0226, 0.8271, 0.7298], ["N", 0.8117, 0.6366, 0.6739], ["O", 0.4688, 0.4192, 0.6686], ["La", 0.2212, 0.5216, 0.6402], ["La", 0.862, 0.2191, 0.7027], ["La", 0.6401, 0.2555, 0.7625], ["O", 0.2621, 0.5145, 0.7479], ["O", 0.7364, 0.5414, 0.8332], ["O", 0.8529, 0.46, 0.8967], ["O", 0.3418, 0.6972, 0.9668], ["O", 0.8948, 0.882, 0.8037], ["O", 0.4922, 0.0028, 0.6068], ["La", 0.4708, 0.2503, 0.6366], ["O", 0.1732, 0.3329, 0.9632], ["Hf", 0.5573, 0.9791, 0.8067], ["La", 0.1196, 0.6186, 0.8758], ["N", 0.1993, 0.8588, 0.965], ["O", 0.1735, 0.3489, 0.6052], ["La", 0.8598, 0.4488, 0.6397], ["N", 0.3644, 0.1697, 0.9634], ["La", 0.7959, 0.9535, 0.9308], ["O", 0.3126, 0.0056, 0.6561], ["O", 0.0252, 0.1747, 0.7286], ["La", 0.0038, 0.74, 0.9386], ["La", 0.952, 0.9602, 0.8551], ["O", 0.123, 0.7051, 0.7738], ["O", 0.9938, 0.9842, 0.6049], ["La", 0.0609, 0.1591, 0.6362], ["La", 0.7231, 0.2172, 0.8739], ["O", 0.5593, 0.3997, 0.7787], ["N", 0.5504, 0.9981, 0.8488], ["O", 0.5115, 0.4925, 0.898], ["O", 0.8058, 0.6544, 0.9659], ["N", 0.0012, 0.9908, 0.9609], ["N", 0.8304, 0.6544, 0.611], ["La", 0.9687, 0.6825, 0.813], ["La", 0.6423, 0.4618, 0.7027], ["O", 0.1811, 0.1554, 0.773], ["O", 0.7517, 0.1196, 0.791], ["O", 0.8545, 0.1684, 0.6067], ["O", 0.4317, 0.1753, 0.7289], ["La", 0.0057, 0.8196, 0.6408], ["La", 0.9685, 0.358, 0.9353], ["N", 0.0077, 0.5336, 0.963], ["O", 0.6159, 0.65, 0.7226]]}, "structure_after_r2scan": {"lattice_angstrom": [[9.228, 5.328, 0.0], [-9.228, 5.328, 0.0], [0.0, 0.0, 47.934]], "sites_fractional": [["Si", 0.0036, 0.4995, 0.5717], ["Si", 0.1648, 0.8328, 0.5702], ["Si", 0.998, 0.9952, 0.5708], ["Si", 0.166, 0.3344, 0.5712], ["Si", 0.3335, 0.6705, 0.5714], ["Si", 0.3261, 0.1638, 0.5714], ["Si", 0.4959, 0.4954, 0.5731], ["Si", 0.6658, 0.834, 0.5716], ["Si", 0.4992, 0.0013, 0.5715], ["Si", 0.6656, 0.3314, 0.5724], ["Si", 0.8322, 0.6635, 0.5741], ["Si", 0.8376, 0.1674, 0.572], ["C", 0.1667, 0.6669, 0.5581], ["C", 0.3328, 0.0006, 0.5584], ["C", 0.1631, 0.1661, 0.5582], ["C", 0.3336, 0.5018, 0.5593], ["C", 0.5, 0.8351, 0.5586], ["C", 0.4979, 0.3309, 0.5594], ["C", 0.6644, 0.6643, 0.5601], ["C", 0.8329, 0.999, 0.5586], ["C", 0.668, 0.1662, 0.5595], ["C", 0.8335, 0.498, 0.5597], ["C", 0.9973, 0.8296, 0.5583], ["C", 0.0005, 0.3332, 0.5582], ["Si", 0.1665, 0.6664, 0.519], ["Si", 0.3335, 0.0003, 0.5191], ["Si", 0.1658, 0.1666, 0.5191], ["Si", 0.3337, 0.5006, 0.5195], ["Si", 0.4999, 0.8336, 0.5192], ["Si", 0.4998, 0.3331, 0.5196], ["Si", 0.6663, 0.6659, 0.52], ["Si", 0.8332, 0.9998, 0.5193], ["Si", 0.6671, 0.1666, 0.5196], ["Si", 0.8334, 0.4998, 0.5199], ["Si", 0.9988, 0.832, 0.5192], ["Si", 0.9999, 0.3331, 0.5191], ["C", 0.1667, 0.5, 0.5062], ["C", 0.3333, 0.8333, 0.5062], ["C", 0.1667, 1.0, 0.5062], ["C", 0.3333, 0.3333, 0.5062], ["C", 0.5, 0.6667, 0.5062], ["C", 0.5, 0.1667, 0.5062], ["C", 0.6667, 0.5, 0.5062], ["C", 0.8333, 0.8333, 0.5062], ["C", 0.6667, 1.0, 0.5062], ["C", 0.8333, 0.3333, 0.5062], ["C", 0.0, 0.6667, 0.5062], ["C", 0.0, 0.1667, 0.5062], ["Si", 0.1667, 0.5, 0.4667], ["Si", 0.3333, 0.8333, 0.4667], ["Si", 0.1667, 1.0, 0.4667], ["Si", 0.3333, 0.3333, 0.4667], ["Si", 0.5, 0.6667, 0.4667], ["Si", 0.5, 0.1667, 0.4667], ["Si", 0.6667, 0.5, 0.4667], ["Si", 0.8333, 0.8333, 0.4667], ["Si", 0.6667, 1.0, 0.4667], ["Si", 0.8333, 0.3333, 0.4667], ["Si", 0.0, 0.6667, 0.4667], ["Si", 0.0, 0.1667, 0.4667], ["C", 0.1667, 0.6667, 0.4535], ["C", 0.3333, 0.0, 0.4535], ["C", 0.1667, 0.1667, 0.4535], ["C", 0.3333, 0.5, 0.4535], ["C", 0.5, 0.8333, 0.4535], ["C", 0.5, 0.3333, 0.4535], ["C", 0.6667, 0.6667, 0.4535], ["C", 0.8333, 0.0, 0.4535], ["C", 0.6667, 0.1667, 0.4535], ["C", 0.8333, 0.5, 0.4535], ["C", 0.0, 0.8333, 0.4535], ["C", 0.0, 0.3333, 0.4535], ["Si", 0.1667, 0.6667, 0.4141], ["Si", 0.3333, 0.0, 0.4141], ["Si", 0.1667, 0.1667, 0.4141], ["Si", 0.3333, 0.5, 0.4141], ["Si", 0.5, 0.8333, 0.4141], ["Si", 0.5, 0.3333, 0.4141], ["Si", 0.6667, 0.6667, 0.4141], ["Si", 0.8333, 0.0, 0.4141], ["Si", 0.6667, 0.1667, 0.4141], ["Si", 0.8333, 0.5, 0.4141], ["Si", 0.0, 0.8333, 0.4141], ["Si", 0.0, 0.3333, 0.4141], ["C", 1.0, 0.5, 0.4011], ["C", 0.1667, 0.8333, 0.4011], ["C", 0.0, 0.0, 0.4011], ["C", 0.1667, 0.3333, 0.4011], ["C", 0.3333, 0.6667, 0.4011], ["C", 0.3333, 0.1667, 0.4011], ["C", 0.5, 0.5, 0.4011], ["C", 0.6667, 0.8333, 0.4011], ["C", 0.5, 1.0, 0.4011], ["C", 0.6667, 0.3333, 0.4011], ["C", 0.8333, 0.6667, 0.4011], ["C", 0.8333, 0.1667, 0.4011], ["Si", 1.0, 0.5, 0.3616], ["Si", 0.1667, 0.8333, 0.3616], ["Si", 0.0, 0.0, 0.3616], ["Si", 0.1667, 0.3333, 0.3616], ["Si", 0.3333, 0.6667, 0.3616], ["Si", 0.3333, 0.1667, 0.3616], ["Si", 0.5, 0.5, 0.3616], ["Si", 0.6667, 0.8333, 0.3616], ["Si", 0.5, 1.0, 0.3616], ["Si", 0.6667, 0.3333, 0.3616], ["Si", 0.8333, 0.6667, 0.3616], ["Si", 0.8333, 0.1667, 0.3616], ["C", 0.1667, 0.6667, 0.3484], ["C", 0.3333, 0.0, 0.3484], ["C", 0.1667, 0.1667, 0.3484], ["C", 0.3333, 0.5, 0.3484], ["C", 0.5, 0.8333, 0.3484], ["C", 0.5, 0.3333, 0.3484], ["C", 0.6667, 0.6667, 0.3484], ["C", 0.8333, 0.0, 0.3484], ["C", 0.6667, 0.1667, 0.3484], ["C", 0.8333, 0.5, 0.3484], ["C", 0.0, 0.8333, 0.3484], ["C", 0.0, 0.3333, 0.3484], ["H", 0.1667, 0.6667, 0.3261], ["H", 0.3333, 0.0, 0.3261], ["H", 0.1667, 0.1667, 0.3261], ["H", 0.3333, 0.5, 0.3261], ["H", 0.5, 0.8333, 0.3261], ["H", 0.5, 0.3333, 0.3261], ["H", 0.6667, 0.6667, 0.3261], ["H", 0.8333, 0.0, 0.3261], ["H", 0.6667, 0.1667, 0.3261], ["H", 0.8333, 0.5, 0.3261], ["H", 0.0, 0.8333, 0.3261], ["H", 0.0, 0.3333, 0.3261], ["Si", 0.0017, 0.5106, 0.9976], ["Si", 0.1679, 0.834, 0.9993], ["Si", 0.9976, 0.9941, 0.997], ["Si", 0.1663, 0.3352, 0.9985], ["Si", 0.3303, 0.673, 0.0007], ["Si", 0.3428, 0.1701, 0.9983], ["Si", 0.4994, 0.5003, 0.9993], ["Si", 0.6632, 0.8301, 0.9997], ["Si", 0.5025, 0.0011, 0.01], ["Si", 0.6734, 0.3339, 0.0003], ["Si", 0.8246, 0.661, 0.9994], ["Si", 0.8334, 0.1613, 0.9988], ["C", 0.1664, 0.6692, 0.0139], ["C", 0.3354, 0.0025, 0.0137], ["C", 0.1687, 0.1665, 0.0108], ["C", 0.3321, 0.5023, 0.0118], ["C", 0.5005, 0.8332, 0.0146], ["C", 0.5046, 0.3355, 0.0125], ["C", 0.6625, 0.6656, 0.0133], ["C", 0.8332, 0.9968, 0.0122], ["C", 0.671, 0.1669, 0.0139], ["C", 0.8336, 0.5006, 0.0134], ["C", 0.9974, 0.8303, 0.012], ["C", 0.999, 0.3345, 0.0109], ["Si", 0.1653, 0.6662, 0.0525], ["Si", 0.3326, 0.0003, 0.0535], ["Si", 0.1668, 0.1667, 0.0513], ["Si", 0.3323, 0.4999, 0.0519], ["Si", 0.5001, 0.8324, 0.0539], ["Si", 0.5009, 0.3345, 0.0521], ["Si", 0.6663, 0.6664, 0.0523], ["Si", 0.8343, 0.9991, 0.0518], ["Si", 0.6686, 0.1676, 0.0537], ["Si", 0.8337, 0.5008, 0.0522], ["Si", 0.9987, 0.8321, 0.0516], ["Si", 0.0002, 0.3337, 0.0513], ["C", 0.1667, 0.5, 0.0655], ["C", 0.3333, 0.8333, 0.0655], ["C", 0.1667, 1.0, 0.0655], ["C", 0.3333, 0.3333, 0.0655], ["C", 0.5, 0.6667, 0.0655], ["C", 0.5, 0.1667, 0.0655], ["C", 0.6667, 0.5, 0.0655], ["C", 0.8333, 0.8333, 0.0655], ["C", 0.6667, 1.0, 0.0655], ["C", 0.8333, 0.3333, 0.0655], ["C", 0.0, 0.6667, 0.0655], ["C", 0.0, 0.1667, 0.0655], ["Si", 0.1667, 0.5, 0.1051], ["Si", 0.3333, 0.8333, 0.1051], ["Si", 0.1667, 1.0, 0.1051], ["Si", 0.3333, 0.3333, 0.1051], ["Si", 0.5, 0.6667, 0.1051], ["Si", 0.5, 0.1667, 0.1051], ["Si", 0.6667, 0.5, 0.1051], ["Si", 0.8333, 0.8333, 0.1051], ["Si", 0.6667, 1.0, 0.1051], ["Si", 0.8333, 0.3333, 0.1051], ["Si", 0.0, 0.6667, 0.1051], ["Si", 0.0, 0.1667, 0.1051], ["C", 0.1667, 0.6667, 0.1182], ["C", 0.3333, 0.0, 0.1182], ["C", 0.1667, 0.1667, 0.1182], ["C", 0.3333, 0.5, 0.1182], ["C", 0.5, 0.8333, 0.1182], ["C", 0.5, 0.3333, 0.1182], ["C", 0.6667, 0.6667, 0.1182], ["C", 0.8333, 0.0, 0.1182], ["C", 0.6667, 0.1667, 0.1182], ["C", 0.8333, 0.5, 0.1182], ["C", 0.0, 0.8333, 0.1182], ["C", 0.0, 0.3333, 0.1182], ["Si", 0.1667, 0.6667, 0.1576], ["Si", 0.3333, 0.0, 0.1576], ["Si", 0.1667, 0.1667, 0.1576], ["Si", 0.3333, 0.5, 0.1576], ["Si", 0.5, 0.8333, 0.1576], ["Si", 0.5, 0.3333, 0.1576], ["Si", 0.6667, 0.6667, 0.1576], ["Si", 0.8333, 0.0, 0.1576], ["Si", 0.6667, 0.1667, 0.1576], ["Si", 0.8333, 0.5, 0.1576], ["Si", 0.0, 0.8333, 0.1576], ["Si", 0.0, 0.3333, 0.1576], ["C", 1.0, 0.5, 0.1706], ["C", 0.1667, 0.8333, 0.1706], ["C", 0.0, 0.0, 0.1706], ["C", 0.1667, 0.3333, 0.1706], ["C", 0.3333, 0.6667, 0.1706], ["C", 0.3333, 0.1667, 0.1706], ["C", 0.5, 0.5, 0.1706], ["C", 0.6667, 0.8333, 0.1706], ["C", 0.5, 1.0, 0.1706], ["C", 0.6667, 0.3333, 0.1706], ["C", 0.8333, 0.6667, 0.1706], ["C", 0.8333, 0.1667, 0.1706], ["Si", 1.0, 0.5, 0.2101], ["Si", 0.1667, 0.8333, 0.2101], ["Si", 0.0, 0.0, 0.2101], ["Si", 0.1667, 0.3333, 0.2101], ["Si", 0.3333, 0.6667, 0.2101], ["Si", 0.3333, 0.1667, 0.2101], ["Si", 0.5, 0.5, 0.2101], ["Si", 0.6667, 0.8333, 0.2101], ["Si", 0.5, 1.0, 0.2101], ["Si", 0.6667, 0.3333, 0.2101], ["Si", 0.8333, 0.6667, 0.2101], ["Si", 0.8333, 0.1667, 0.2101], ["C", 0.1667, 0.6667, 0.2233], ["C", 0.3333, 0.0, 0.2233], ["C", 0.1667, 0.1667, 0.2233], ["C", 0.3333, 0.5, 0.2233], ["C", 0.5, 0.8333, 0.2233], ["C", 0.5, 0.3333, 0.2233], ["C", 0.6667, 0.6667, 0.2233], ["C", 0.8333, 0.0, 0.2233], ["C", 0.6667, 0.1667, 0.2233], ["C", 0.8333, 0.5, 0.2233], ["C", 0.0, 0.8333, 0.2233], ["C", 0.0, 0.3333, 0.2233], ["H", 0.1667, 0.6667, 0.2456], ["H", 0.3333, 0.0, 0.2456], ["H", 0.1667, 0.1667, 0.2456], ["H", 0.3333, 0.5, 0.2456], ["H", 0.5, 0.8333, 0.2456], ["H", 0.5, 0.3333, 0.2456], ["H", 0.6667, 0.6667, 0.2456], ["H", 0.8333, 0.0, 0.2456], ["H", 0.6667, 0.1667, 0.2456], ["H", 0.8333, 0.5, 0.2456], ["H", 0.0, 0.8333, 0.2456], ["H", 0.0, 0.3333, 0.2456], ["La", 0.337, 0.2453, 0.8044], ["O", 0.662, 0.2153, 0.6685], ["O", 0.6606, 0.3243, 0.607], ["O", 0.1701, 0.8367, 0.6044], ["La", 0.3939, 0.5945, 0.9346], ["N", 0.6629, 0.9885, 0.7187], ["O", 0.4854, 0.4817, 0.6078], ["La", 0.8446, 0.8724, 0.7056], ["O", 0.6853, 0.3148, 0.9668], ["O", 0.0205, 0.4988, 0.6057], ["O", 0.2017, 0.1553, 0.8469], ["O", 0.5276, 0.8252, 0.9098], ["La", 0.4621, 0.0163, 0.6953], ["O", 0.3342, 0.6868, 0.606], ["Hf", 0.5196, 0.8186, 0.868], ["N", 0.0482, 0.8145, 0.853], ["La", 0.7319, 0.6096, 0.8784], ["O", 0.4659, 0.8411, 0.6585], ["O", 0.5183, 0.1628, 0.9023], ["N", 0.4364, 0.0693, 0.7906], ["La", 0.3993, 0.947, 0.9428], ["O", 0.8365, 0.14, 0.8957], ["O", 0.4934, 0.787, 0.7895], ["La", 0.2351, 0.9568, 0.7563], ["O", 0.2366, 0.8455, 0.9057], ["N", 0.3254, 0.6625, 0.8561], ["La", 0.5641, 0.3587, 0.9353], ["N", 0.3636, 0.4617, 0.8192], ["O", 0.6619, 0.8399, 0.6058], ["La", 0.2989, 0.0266, 0.8741], ["O", 0.6365, 0.8206, 0.9663], ["La", 0.4759, 0.7488, 0.7372], ["O", 0.8217, 0.401, 0.728], ["La", 0.9124, 0.055, 0.772], ["O", 0.3059, 0.1584, 0.6054], ["N", 0.866, 0.9469, 0.6603], ["La", 0.6929, 0.0179, 0.6388], ["O", 0.0002, 0.3248, 0.6614], ["Hf", 0.1818, 0.1603, 0.9461], ["O", 0.1721, 0.4639, 0.9047], ["La", 0.0683, 0.6238, 0.7276], ["O", 0.8649, 0.8323, 0.8997], ["La", 0.6465, 0.6615, 0.6361], ["La", 0.2487, 0.3034, 0.7234], ["La", 0.6034, 0.6263, 0.8062], ["O", 0.0316, 0.525, 0.8328], ["O", 0.3115, 0.8305, 0.7259], ["La", 0.2483, 0.5951, 0.8094], ["O", 0.4902, 0.4928, 0.965], ["O", 0.6654, 0.7726, 0.8517], ["Hf", 0.3256, 0.8534, 0.6318], ["O", 0.2131, 0.1613, 0.9058], ["O", 0.1446, 0.6812, 0.6527], ["La", 0.2833, 0.3907, 0.871], ["O", 0.822, 0.1471, 0.9647], ["O", 0.0227, 0.8188, 0.7274], ["N", 0.7809, 0.592, 0.6696], ["O", 0.3958, 0.357, 0.6794], ["La", 0.213, 0.5151, 0.64], ["La", 0.8523, 0.2225, 0.7026], ["La", 0.6306, 0.261, 0.7631], ["O", 0.2383, 0.5087, 0.7306], ["O", 0.7282, 0.5441, 0.8333], ["O", 0.8373, 0.4668, 0.8993], ["O", 0.3429, 0.7065, 0.9674], ["O", 0.8831, 0.8797, 0.8012], ["O", 0.4933, 0.9998, 0.6066], ["La", 0.4628, 0.2524, 0.6384], ["O", 0.1693, 0.3334, 0.963], ["Hf", 0.5517, 0.9863, 0.8064], ["La", 0.1096, 0.6245, 0.8773], ["N", 0.1926, 0.8591, 0.9648], ["O", 0.1685, 0.3407, 0.6056], ["La", 0.8502, 0.4392, 0.6389], ["N", 0.3604, 0.171, 0.9624], ["La", 0.7872, 0.9523, 0.9313], ["O", 0.3135, 0.005, 0.6555], ["O", 0.0031, 0.1382, 0.722], ["La", 0.9968, 0.7413, 0.9386], ["La", 0.9496, 0.9603, 0.8555], ["O", 0.1202, 0.6982, 0.7743], ["O", 0.9985, 0.9853, 0.6049], ["La", 0.0618, 0.1524, 0.637], ["La", 0.718, 0.2255, 0.8738], ["O", 0.5593, 0.4149, 0.7788], ["N", 0.5445, 0.0031, 0.8489], ["O", 0.4944, 0.4895, 0.8984], ["O", 0.8001, 0.648, 0.9658], ["N", 0.998, 0.9914, 0.9607], ["N", 0.8306, 0.6573, 0.6099], ["La", 0.9593, 0.679, 0.8126], ["La", 0.6356, 0.4651, 0.7044], ["O", 0.1666, 0.1577, 0.7688], ["O", 0.7453, 0.1249, 0.7906], ["O", 0.8502, 0.1694, 0.6064], ["O", 0.4326, 0.1685, 0.7302], ["La", 0.0032, 0.808, 0.6404], ["La", 0.9542, 0.3546, 0.9362], ["N", 0.0075, 0.5368, 0.9628], ["O", 0.6262, 0.6637, 0.7222]]}, "definitions": "The barrier for holes is the channel's valence edge less the insulator's, and that for electrons is the insulator's conduction edge less the channel's. By our own rule, the glass's valence edge passes over one filled level for every 20 anions, which in oxides usually puts it 0.2 to 0.7 eV under the highest, and with nitrogen can put it further. Its conduction edge passes over up to as many empty levels that are spread over fewer than ten atoms.", "run_times": ["r²SCAN and HSE06 on the channel's crystal (8 atoms): 8 s on 16 vCPUs (Intel Xeon).", "melt, quench and vibrations of the glass with PET-MAD, 6 runs (94 atoms): 772 to 1,903 s each on 4 vCPUs (AMD EPYC, Intel Xeon).", "r²SCAN relaxation of the glass in the DFT code, 6 runs (94 atoms): 177 to 720 s each on 16 vCPUs (AMD EPYC, Intel Xeon).", "levels of the glass in the DFT code, once with HSE06 and twice with dielectric-dependent PBE0, 6 runs (94 atoms): 353 to 561 s each on 16 vCPUs (AMD EPYC, Intel Xeon).", "melt and quench of the insulator on the channel with PET-MAD, 10 runs (268 atoms): 958 to 1,598 s each on 16 vCPUs (AMD EPYC, Intel Xeon).", "r²SCAN relaxation of the stack in the DFT code, 10 runs (364 atoms): 292 to 1,184 s each on 16 vCPUs (AMD EPYC, Intel Xeon)."]}